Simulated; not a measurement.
{"formula": "CaRhGe3", "space_group": "Cmmm", "property": "optical response and colour of a metal", "method": {"name": "r²SCAN", "program": "dft", "known_error": "In our tests on 21 metals, its reflectance near 633 nm missed the measured one by 4 percentage points in the median, but by 19 to 28 in copper, TiN and AuAl₂, and in an earlier test by 38 in VN."}, "notes": ["The spectrum is that of independent particles, without local fields or spin–orbit coupling. The free electrons' damping isn't calculated, but taken as 0.1 eV. The transitions between bands are smeared by 0.1 eV, and their lifetimes, which would smooth peaks and dips, are left out.", "A reflectance is a flat surface's at normal incidence, and the colour is that of its mirror reflection in daylight. They and ε are means over polarisations. The film is free-standing and has that mean ε, and the sunlight is AM1.5G. The sphere is far smaller than the wavelength, and a value for a range is a mean over photon energy. The dip is the lowest clear local minimum from 390 to 750 nm, and its place is only rough.", "The lowest plasmon is taken as the first energy at which ε₁ rises through zero with an ε₂ under 2, or under 5 if that zero is sharp. The strongest peak of energy loss can lie far higher. Over 8 eV ε₁ often grazes zero, so the plasmon can be many eV wide, and another zero could have counted. Its energy hasn't been tested against measurement."], "caution": "The crystal's structure or ground state is in some doubt; see the notes after the results.", "values": {"unscreened_plasma_energy_of_free_electrons_eV": 4.28, "least_unscreened_plasma_energy_over_polarisations_eV": 3.25, "polarisation_of_plasmon_and_onset": "along a", "lowest_plasmon_eV": 15.54, "interband_onset_eV": null, "reflectance_percent": {"450 nm": 43, "550 nm": 39, "633 nm": 43, "650 nm": 45}, "permittivity_at_633_nm": {"ε1": -0.31, "ε2": 11}, "dip_in_reflectance": {"wavelength_nm": 520, "reflectance_percent": 38}, "interband_ε2": {"0.5 eV": 65, "0.75 eV": 36, "1 eV": 28, "1.25 eV": 19, "1.5 eV": 16, "2 eV": 10, "3 eV": 11, "5 eV": 7.8}, "plasmonic_quality_−ε1/ε2_at_633_nm": 0.03, "colour_CIELAB": {"L*": 70, "a*": 5, "b*": -2, "C*": 5}, "sunlight_absorbed_by_an_opaque_piece_percent": 45, "daylight_through_a_10_nm_film_percent": 40, "width_of_hyperbolic_range_eV": 0.0, "absorption_of_a_small_sphere_in_water_um2_per_um3": {"400 to 700 nm": 19, "700 to 1350 nm": 8.1}, "mean_interband_ε2_from_800_to_2500_nm": 29}, "structure": {"cell": {"a": 4.138, "b": 22.352, "c": 4.311}, "sites": [["Ca", "4i", 0, 0.1689, 0], ["Rh", "4j", 0, 0.3913, 0.5], ["Ge", "4i", 0, 0.445, 0], ["Ge", "4j", 0, 0.0548, 0.5], ["Ge", "4j", 0, 0.283, 0.5]], "relaxed_in": "r²SCAN", "starting_structure": "a calculated one from the Alexandria database"}, "ground_state": {"method": "r²SCAN", "program": "dft", "energy_above_hull_meV_per_atom": 73, "magnetic_order": "none"}, "notes_on_the_results": {"notes": ["The free electrons' plasma energy is 4.28 eV (5.2 along a, 3.3 along b and 4.1 along c). The plasmon is given for light polarised along a, where the crystal conducts best. That polarisation's ε₁ first rises through zero at 1.90 eV, but with an ε₂ of 11 that is too damped to count as a plasmon. The lowest zero that is sharp, or has little loss, is the plasmon at 15.54 eV.", "Up to 8 eV, the mean ε₂ of the transitions between bands has local peaks of 13 at 2.8 eV and 12 at 4.3 eV. For light polarised along a, the ε₂ of the transitions between bands is already over 1 at 0.3 eV, the lowest energy that is looked at, so no onset is given. A clear window, in which it stays under 1 just above the plasmon, is looked for only where the plasmon lies under 5 eV.", "At 633 nm, by axis, ε is 0.93 + 11i along a, −2.3 + 13i along b and 0.45 + 7.2i along c. Depending on the polarisation, it reflects 43% along a, 51% along b and 35% along c, a contrast of 15 points by the unrounded values.", "The absorption of a small sphere of it in water has no strong, clear peak between 0.5 and 5 eV, but rises to 63 μm² per μm³ by 5 eV. The sphere's plasmon needs ε₁ near −3.5 and a small ε₂.", "From 3.06 eV to 4.89 eV, ε₁ is negative for one polarisation and positive for another, and that is the widest of several such stretches. But to count as hyperbolic it has to be larger in size than ε₂ in both, and no such range is 0.05 eV wide. Within that stretch it comes nearest at 4.36 eV, where ε is −1.4 + 9.9i along a, −2.0 + 12i along b and 1.7 + 12i along c.", "The remaining notes are on the crystal's structure and ground state.", "Another structure of this formula, one built by analogy with a form of BaRhGe₃, in space group I4mm, lies 36 meV per atom below the crystal."]}, "run_times": {"this_property": ["r²SCAN single point with independent-particle optics (10 atoms, 384 k-points, 192-point k-mesh for the optics, 150 bands, k·p interpolation between the k-points): 2.7 min on 4 vCPUs (Intel Xeon)."]}}